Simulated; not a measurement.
{"formula": "CaHAsO4·H2O", "space_group": "Pbcn", "property": "point defect", "of": {"defect": "Si on As's site"}, "method": {"name": "HSE06 supercell at one k-point, with the atoms held where r²SCAN+rVV10 left them after a search in PBEsol, and corrected for its size", "program": "VASP 6.6.1, with our DFT code for the band gap and the permittivities, and pydefect 0.10.1 for the correction"}, "notes": ["Charges from +1 to −1 were calculated, in a supercell of 160 atoms whose images lie 10.5 Å apart. There, at one mean-value k-point, away from Γ, VASP relaxed ten defect structures with PBEsol, and then, with r²SCAN+rVV10, the best at each charge that the defect held. A relaxation stops, often at its first step in the second functional, once it is predicted to gain under 4 meV more in the first or 8 meV in the second, and that gain is counted. One that runs out of steps may have up to 50 meV left. The size correction (after Kumagai and Oba) uses a static permittivity of 6.5 to 8.1 by axis.", "Each charge's spin was chosen at a k-point that splits degenerate levels, and in PBEsol unless another came close there, so a higher one may be the true one. Only the nearest neighbours are listed, so longer bonds may be left out.", "The remaining notes are on the crystal's structure and ground state.", "The gap in r²SCAN+rVV10 is typically 20 to 30% too narrow, by our tests."], "caution": "Some of these results are doubtful; see the notes after them.", "values": {"host_band_gap_eV": 6.28, "stable_charges": null, "transition_levels": [{"charges": "+1/0", "above_valence_band_eV": null, "below_conduction_band_eV": null}, {"charges": "0/-1", "above_valence_band_eV": 1.45, "below_conduction_band_eV": 4.83}]}, "structure": {"cell": {"a": 6.877, "b": 7.885, "c": 15.766}, "sites": [["Ca", "8d", 0.1238, 0.1844, 0.0459], ["H", "8d", 0.0841, 0.1254, 0.6498], ["H", "8d", 0.172, 0.0126, 0.2137], ["H", "8d", 0.1857, 0.236, 0.3118], ["As", "8d", 0.1258, 0.4393, 0.8875], ["O", "8d", 0.0438, 0.303, 0.577], ["O", "8d", 0.0448, 0.3677, 0.364], ["O", "8d", 0.1074, 0.0051, 0.6595], ["O", "8d", 0.2037, 0.0626, 0.465], ["O", "8d", 0.2181, 0.3533, 0.7943]], "relaxed_in": "r²SCAN+rVV10", "starting_structure": "a measured one from the Crystallography Open Database"}, "ground_state": {"method": "r²SCAN+rVV10", "program": "our DFT code", "energy_above_hull_meV_per_atom": 5, "magnetic_order": "none"}, "notes_on_the_results": {"notes": ["VASP then ran HSE06 on three of the defect's structures and on the perfect cell, with the atoms held. Those are the states that were stable in r²SCAN or might become so, and the hybrid hasn't tested any other charge. The valence-band top is the perfect cell's highest level, moved by r²SCAN's step from its k-point to the true top, and the gap of 6.3 eV is HSE06's by our DFT code.", "The study in r²SCAN has these doubts. At a charge of +1, but for the move of the valence-band top to HSE06's, holes are bound hardly more deeply than in the perfect crystal, if at all, and may lie on the host. So that charge isn't counted. Whether a charge more positive than 0 is stable isn't known, since that turns on an energy that this method can't give. The hybrid ran only on its structures, so a level beside a charge of +1 isn't settled here either.", "As the Fermi level rises through the gap, the defect's charge seems to go from +1 to 0, then −1. (+1/0) isn't settled, and came out 0.45 eV above the valence-band top and 5.83 eV below the conduction-band bottom. (0/−1) lies 1.45 eV above the valence-band top and 4.83 eV below the conduction-band bottom.", "Counting from the valence-band top, the study from r²SCAN+rVV10's energies, in the same gap, has (+1/0) at 0.83 eV; (0/−1) at 1.55 eV. Not all of that study's levels are settled.", "At a charge of −1, it has 4 O at 1.61 to 1.66 Å, where As had 4 O at 1.66 to 1.74 Å. At a charge of 0, with one unpaired electron and 90% of the atoms' spin on two O, it has 4 O at 1.62 to 1.65 Å, where As had 4 O at 1.66 to 1.74 Å. At a charge of +1, with two unpaired electrons and 82% of the atoms' spin on three O, it has 4 O at 1.60 to 1.65 Å, where As had 4 O at 1.66 to 1.74 Å.", "At a charge of +1, HSE06 leaves a force of 1.4 eV/Å, net of any in the perfect cell, on an atom, so that state might gain up to some tenths of an eV by relaxing.", "HSE06 often makes so wide a gap too narrow, by a few tenths of an eV or, in the widest, by over 2 eV, so levels may lie further from one edge or both than is given, and one just inside the true gap may be missed."], "on_the_method": {"known_error": "Only two deep acceptors' levels were checked, which were 0.06 and 0.13 eV deeper than measured."}}, "run_times": {"this_property": ["Our DFT code, r²SCAN single point, 2 runs (80 atoms): 17 s (12 k-points) and 28 s (48 k-points) on 16 vCPUs (AMD EPYC).", "Our DFT code, r²SCAN single point with band energies, 3 runs (80 atoms): from 13 s (30 k-points, bands at 4 k-points) to 34 s (12 k-points, bands at 22 k-points) on 16 vCPUs (AMD EPYC), summing to 66 s.", "Our DFT code, HSE06 single point with band energies (80 atoms, 8 k-points, bands at 1 k-point): 3.0 min on 32 vCPUs (AMD EPYC).", "Our DFT code, r²SCAN DFPT Γ-point phonons, permittivity and Born charges with their ground state (80 atoms, 12 k-points, further k-points of its own for the field's response): 3.4 min on 16 vCPUs (AMD EPYC).", "pydefect, finite-size charge corrections, 11 runs: 2 to 3 s each on 4 vCPUs, summing to 26 s.", "Its runs, timed or not, include those on the perfect crystal, and the semilocal search for the defect's structures."]}}